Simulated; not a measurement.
{"formula": "ZnP2O6", "space_group": "Cc", "property": "Pockels effect", "method": {"name": "r²SCAN perturbation theory for χ⁽²⁾, the Raman tensors, the Born charges and the vibrations at Γ, in a clamped cell at 0 K and at low optical frequency", "program": "The DFT code, with our own scripts for combining those by Veithen, Gonze and Ghosez's formula", "known_error": "The error of these figures isn't known, since our tests against measurement counted no such run."}, "notes": ["r²SCAN can make the gap of an oxide of Zn far too narrow and the electrons' response too large, as in our tests it made ZnO's d₃₃ three times what Zu et al. (arXiv:2304.14532) measured.", "The remaining notes are on the crystal's structure and ground state.", "A real form can lie above another if it is made at high pressure or temperature. DFT can also misrank two forms, as r²SCAN puts rutile above anatase, and hcp Co above bcc.", "The gap in r²SCAN is typically 20 to 30% too narrow, by our tests."], "caution": "Some of these results are doubtful; see the notes after them.", "structure": {"cell": {"a": 7.658, "b": 7.628, "c": 16.346, "beta": 92.07}, "sites": [["Zn", "4a", 0, 0.0993, 0], ["Zn", "4a", 0.0896, 0.1937, 0.2155], ["P", "4a", 0.176, 0.2105, 0.7435], ["P", "4a", 0.1893, 0.4806, 0.3554], ["P", "4a", 0.4108, 0.0176, 0.9727], ["P", "4a", 0.4153, 0.2705, 0.108], ["O", "4a", 0.0016, 0.4328, 0.3895], ["O", "4a", 0.0361, 0.3027, 0.6817], ["O", "4a", 0.1177, 0.0316, 0.7657], ["O", "4a", 0.1542, 0.3242, 0.8235], ["O", "4a", 0.2195, 0.3607, 0.2857], ["O", "4a", 0.2204, 0.0371, 0.9563], ["O", "4a", 0.2331, 0.2084, 0.1201], ["O", "4a", 0.3212, 0.4926, 0.4238], ["O", "4a", 0.3515, 0.2314, 0.7088], ["O", "4a", 0.4501, 0.4618, 0.0974], ["O", "4a", 0.478, 0.1515, 0.506], ["O", "4a", 0.4881, 0.1711, 0.0307]], "relaxed_in": "r²SCAN", "starting_structure": "a measured one from the Crystallography Open Database"}, "values": {"largest_r_pm_per_V": null, "largest_n3r_pm_per_V": null, "largest_n3r_over_the_permittivity_along_the_field_pm_per_V": null}, "ground_state": {"method": "r²SCAN", "program": "dft", "energy_above_hull_meV_per_atom": 15, "magnetic_order": "none"}, "notes_on_the_results": {"notes": ["This run failed a check, so its figures are only in these notes, as calculated, and aren't given as values. The polar vibrations' springs are so weak, above all that of the one at 31 cm⁻¹, that an error of 0.06 eV/Å² in the force constants could change the result by more than a quarter. That vibration's kinetic energy is 59% O, 23% Zn and 18% P.", "The electrons' response keeps r²SCAN's own gap, which is about 5.7 eV on its k-mesh, though a mesh can miss the band edges. The cell is clamped, as above its acoustic resonances, so the part that a piezoelectric strain adds is left out.", "r in pm/V, with its electrons' and its ions' parts in brackets, and x along a, y along b and z normal to both: r₁₃ = −1.10 (+0.02, −1.12), r₄₂ = −0.80 (−0.06, −0.74), r₂₃ = +0.63 (−0.06, +0.68), r₃₁ = −0.54 (−0.25, −0.30), r₅₃ = −0.34 (−0.25, −0.10), r₃₃ = −0.25 (−0.05, −0.20), and the other independent entries are smaller.", "The largest coefficient for any polarisation of the light and direction of the field is 1.22 pm/V, for light polarised at θ = 70° from z and φ = 0° from x, and a field at θ = 3° from z and φ = 0° from x. The clamped permittivity along that field is 6.71.", "Of that coefficient, taken as positive, the electrons give +0.14 pm/V and the ions +1.08. The ions' largest parts come from the vibrations at 31 cm⁻¹ (+0.48 pm/V, with its kinetic energy 59% on O, 23% on Zn and 18% on P) and 98 cm⁻¹ (+0.47 pm/V, with 63% on O, 21% on Zn and 16% on P). With the force constants stiffer by an assumed error of 0.06 eV/Å², the largest r would be about 0.95 pm/V. With them as much softer, it could change far more.", "The electrons' refractive index n at low frequency is 1.570 for light polarised at θ = 4° from z and φ = 180° from x; 1.576 along b; 1.579 at θ = 86° from z and φ = 0° from x (x lies along a, and z is normal to a and b). A field E changes the refractive index n by −n³rE/2.", "The product n³r reaches 4.81 pm/V, for about the same light and field as r.", "The ratio of n³r to the clamped permittivity along the field reaches 0.73 pm/V, for light polarised at θ = 73° from z and φ = 0° from x, and a field at θ = 9° from z and φ = 180° from x. There n is 1.578, the clamped permittivity is 6.50, and r is 1.20 pm/V, of which the electrons give +0.15 pm/V and the ions +1.05. The ions' largest parts come from the vibrations at 31 cm⁻¹ (+0.49 pm/V, with its kinetic energy 59% on O, 23% on Zn and 18% on P) and 98 cm⁻¹ (+0.45 pm/V, with 63% on O, 21% on Zn and 16% on P). With the force constants stiffer by an assumed error of 0.06 eV/Å², the r in the largest n³r over the permittivity would be about 0.93 pm/V. With them as much softer, it could change far more.", "The remaining notes are on the crystal's structure and ground state.", "The crystal lies 15 meV per atom above another structure of this formula, a measured one (COD 1007095) in space group C2/c."]}, "run_times": {"this_property": ["r²SCAN DFPT Raman tensors and χ⁽²⁾ with their ground state (36 atoms, 9 k-points, 32-point k-mesh for the density and further k-points of its own for the field's response): 3.6 min on 16 vCPUs (Intel Xeon).", "r²SCAN DFPT Γ-point phonons, permittivity and Born charges with their ground state (36 atoms, 18 k-points, further k-points of its own for the field's response): 98 s on 16 vCPUs (AMD EPYC).", "Together these used 83 vCPU-minutes."]}}